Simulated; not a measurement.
{"formula": "Ti3Co5B2", "space_group": "P4/mbm", "property": "surface energy and work function", "of": {"face": "(3 1 0)", "terminations": ["Ti2Co2B2, with Ti at 0.41 Å beneath it as cut", "Ti, with Ti at 0.14 Å and CoB at 0.30 Å beneath it as cut"]}, "method": {"name": "r²SCAN on a slab", "program": "dft", "known_error": "In our r²SCAN tests on four faces of Fe and Ni, work functions were 0.25 to 1.0 eV too low, and Fe's mean surface energy matched measurement; other magnets' are untested."}, "notes": ["The slab was started in the crystal's magnetic order, and no other was tried at the face.", "The surface stress is rough: in our test on one face of a metal, it went from 0.8 to 1.9 N/m with the mesh and the thickness.", "The moments are sizes, for each element's outermost atoms, however deep those lie. Each is within a sphere whose radius is about 0.4 of its atom's shortest bond, so a change in that bond at the face changes the value by that alone.", "The cut breaks 32.8 Ti–Co (2.46 to 2.72 Å), 11.3 Co–Co (2.47 to 2.75 Å), 11.3 Ti–B (2.45 to 2.60 Å), 10.1 Co–B (2.05 to 2.09 Å) and 7.6 Ti–Ti (3.14 to 3.20 Å) bonds per nm², for the two new faces together.", "The slab's two sides differ, so its energy and stress are their means, and any pair of numbers is in the order of the terminations.", "The slab is bare and stoichiometric. A learned potential (PET-OMat) chose its cut and starting positions, from which r²SCAN relaxed it, with its middle held. A reconstruction may have been missed, and no other thickness was tried.", "The remaining notes are on the crystal's structure and ground state.", "r²SCAN puts the magnetic metals Cr, Fe and Co too low in energy beside many of their compounds, so one that has been made can seem unstable, most of all where that element is among its competing phases.", "r²SCAN can give a metal moments that are too large, or that the real one lacks, and can choose the wrong order."], "caution": "The crystal's structure or ground state is in some doubt; see the notes after the results.", "values": {"mean_surface_energy_J_per_m2": 2.95, "work_function_eV": [4.22, 4.49], "mean_tensile_surface_stress_averaged_over_directions_N_per_m": 2.1, "outer_atoms_move_out_from_slab_middle_A": [{"B": -0.23, "Co": -0.2, "Ti": {"least": -0.04, "greatest": 0.15}}, {"Ti": -0.16}], "moment_within_spheres_of_topmost_atoms_μB": [{"Co": 0.78}, {"Co": 1.3}], "their_moment_within_spheres_in_the_crystal_μB": [{"Co": 0.84}, {"Co": 0.97}]}, "structure": {"cell": {"a": 8.576, "c": 2.943}, "sites": [["Ti", "2a", 0, 0, 0], ["Ti", "4g", 0.1749, 0.6749, 0], ["Co", "2c", 0, 0.5, 0.5], ["Co", "8j", 0.0692, 0.2201, 0.5], ["B", "4g", 0.3784, 0.8784, 0]], "relaxed_in": "r²SCAN", "starting_structure": "a measured one from the Crystallography Open Database", "slab": {"atoms": 80, "thickness_A": 10.9, "surface_cell": {"a": 2.94, "b": 26.95, "gamma": 90.0}}}, "ground_state": {"method": "r²SCAN", "program": "dft", "energy_above_hull_meV_per_atom": 15, "magnetic_order": "antiferromagnetic"}, "notes_on_the_results": {"notes": ["Another cut of this face gives 2.99 J/m², as the mean of its two sides.", "The remaining notes are on the crystal's structure and ground state.", "In its magnetic order, a distortion strains the crystal by up to 1.0% and shifts atoms by up to 0.02 Å, which is averaged out in the structure that is given."]}, "run_times": {"this_property": ["The learned potential PET-OMat, first guess at the structure, which DFT may not use (40 atoms): 9 s on 4 vCPUs (AMD EPYC).", "The learned potential PET-OMat, screening and relaxations of candidate slabs, 3 runs (at most 96 atoms): from 95 s (1 face) to 4.0 min (3 faces) on 16 vCPUs (AMD EPYC), summing to 7.7 min.", "r²SCAN relaxation in a fixed cell, 6 runs (spin-polarised, cell with vacuum): from 2.5 min (40 atoms, 39 k-points, 5 steps) to 20 min (80 atoms, 26 k-points, 10 steps) on 16 vCPUs (AMD EPYC), summing to 70 min.", "r²SCAN single point, 9 runs (spin-polarised): from 2.2 min (40 atoms, 95 k-points, cell with vacuum) to 16 min (80 atoms, 57 k-points, cell with vacuum) on 16 vCPUs (AMD EPYC), summing to 70 min.", "Together these used 39 vCPU-hours.", "These runs were for 6 cuts of its faces together."]}}